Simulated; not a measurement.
{"fragment": "Al(CH3)3Br", "formula": "AlC3H9Br", "face": "Mo(111)", "about": "Part of a network of reactions for the thermal atomic layer deposition of Mo on itself. The slab was cut from the crystal at rev-vdW-DF2's lattice (a = 3.149 Å), and is 9.7 Å thick, with its lowest 50% of atoms held. In rev-vdW-DF2 its surface energy is 8% above that of the lowest face that was tried, (110). In rev-vdW-DF2's tests of this slab with Cl, CO and an adatom, a finer k-mesh than the energies' moved an energy of adsorption by up to 0.03 eV (1.5%), a wider cell (where the site was the same) by 0.010 eV (0.6%), and more held layers by 0.06 eV (3.7%), where the percentages are of those energies' mean size.", "method": "Plane-wave PAW DFT. rev-vdW-DF2 made the structures and vibrations, from starts that learned potentials proposed, and r²SCAN+rVV10, optB88-vdW and RPBE are single points on those structures. optB88-vdW is close kin to rev-vdW-DF2, so their agreement shows little, and RPBE has no dispersion, so it binds large fragments too weakly. A star marks what is adsorbed. Each fragment is alone in its cell on a clean face, where a film that grows is crowded and rough. Energies are electronic, with no zero-point energy unless they say so. The slab is Mo84, with its lowest 42 atoms held, in a cell of 1.20 nm² by 30 Å, with a dipole correction. Its k-mesh is 2×2 shifted for structures and 3×3 shifted for energies, which are extrapolated from a Gaussian smearing of 0.2 eV. Each energy had a search for lower electronic states. rev-vdW-DF2's also tested for a magnet, and the other methods have spin only where it found one. Free molecules and solids were relaxed in rev-vdW-DF2 too, in cells and meshes of their own, and each method has one cutoff for them and the slab. Atoms count as bonded within 1.22 times the sum of their covalent radii plus 0.1 Å, and hollows of different stacking aren't told apart. Wavenumbers are with the slab held still, so by the reduced mass the stretch of a bond to one of its atoms is too low, by up to about half where that atom is much the lighter.", "search": "The learned potential PET-MAD relaxed 112 starts, which were made by docking it at random sites. It then tried 96 changes to the lowest. Another learned potential relaxed 144 more starts. DFT relaxed 3 of the proposed structures.", "known_errors": ["Against 9 binding energies of H, O and small molecules on Ru, Rh and Ir, derived from measurements, the mean absolute error was 0.33 eV (29% of the mean size) in rev-vdW-DF2, 0.49 (43%) in r²SCAN+rVV10, 0.33 (29%) in optB88-vdW and 0.29 (25%) in RPBE. In rev-vdW-DF2, all of them were too strong. RPBE's error is mostly that of NH₃ and two alkanes, which it binds too weakly or not at all. In rev-vdW-DF2, 7 differences between them of over 0.2 eV (0.61 on average) were 25% off, and 100% had the right sign. So rev-vdW-DF2 missed our pass mark (0.2 eV and 25%, with differences under 50% off and 85% right in sign). Trends between faces are barely tested. No measured case had a halogen, a precursor or a large ligand, or was on Mo or a compound.", "In all 26 whole reactions that were checked against tabulated enthalpies (of metal halides, carbonyls and RuO₄), all four methods put the way from the gaseous precursor to the film too far uphill, by a mean 1.6 to 1.9 eV a molecule (47% to 57% of the mean size). Their spread doesn't show this error, and how it's shared among the steps is unknown.", "A random 75 early fragments were searched again, about three times as hard and from another seed. In rev-vdW-DF2 that found a state over 0.1 eV lower (3% of a mean formation energy) in 6 of them, by at most 0.8 eV. The larger ones among them had had about 50 to 65 starts on PET-MAD, where later ones have 112."], "first_starts_that_became_something_else_on_PET-MAD": {"Al(CH3)3* + Br*": 40, "Al(CH3)2* + CH3* + Br*": 22, "Al(CH3)2Br* + CH3*": 5, "Al(CH3)Br* + 2 CH3*": 1}, "formation_energy_eV": {"reaction": "Al(solid) + HBr(g) + 3 CH4(g) → Al(CH3)3Br* + 2 H2(g)", "rev-vdW-DF2": -1.42, "r²SCAN+rVV10": -1.72, "optB88-vdW": -1.72, "RPBE": 0.01, "range": "1.73 eV, 142% of their mean size (0.30 eV without RPBE)", "signs": "too near zero to tell"}, "in_rev-vdW-DF2": {"bonded": "Br to 1 Mo; C to 1 Mo (×2); H to 1 Mo (×2)", "bonds_to_the_slab_Å": {"Br2–Mo(s)": [2.64], "C3–Mo(s)": [2.49], "H4–Mo(s)": [2.09], "C7–Mo(s)": [2.5], "H10–Mo(s)": [2.1]}, "own_bonds_Å": {"Al1–Br2": 2.55, "Al1–C3": 2.02, "Al1–C7": 2.02, "Al1–C11": 1.96}, "bader_charge_e": -0.64, "bader_charges_e": {"Al1": 2.27, "Br2": -0.69, "C3": -0.75, "C7": -0.74, "C11": -0.71}, "work_function_eV": {"clean": 4.27, "with_it": 4.24}, "d_band_centre_of_the_bonded_atoms_when_clean_eV": -0.1, "largest_move_of_a_slab_atom_Å": 0.09, "wavenumbers_cm-1": "34 46 64 68 88 107 115 127 136 155 199 210 230 251 294 517 557 629 636 653 696 760 860 889 1014 1038 1186 1308 1325 1370 1382 1403 1405 2579 2582 2857 2887 2933 3001 3011 3022 3024", "structure_Å": "Al1 0.00 0.00 3.49; Br2 2.39 -0.46 2.72; C3 -0.37 1.66 2.41; H4 0.20 1.27 1.51; H5 0.04 2.61 2.77; H6 -1.47 1.71 2.26; C7 -0.98 -1.41 2.44; H8 -1.08 -2.42 2.87; H9 -1.97 -0.97 2.18; H10 -0.24 -1.42 1.58; C11 0.07 0.00 5.44; H12 -0.93 0.16 5.87; H13 0.73 0.80 5.83; H14 0.45 -0.96 5.84; Mo(s) 2.65 -0.49 0.09; Mo(s) -0.74 2.44 0.07; Mo(s) -1.59 -1.96 0.07"}, "doubts": ["Some of these results are doubtful; see the notes after them."], "notes_on_the_results": {"doubts": ["In DFT 1 of its 3 starts didn't stay whole, and the lowest of those became Al(CH3)2* + CH3* + Br*, so this minimum may be a high and short-lived one, whose energy is no guide to how strongly the face binds it."]}, "run_times": ["a search for a fragment's poses with the learned potential PET-MAD (98 atoms): 795 s on 16 vCPUs (AMD EPYC).", "relaxations with a learned potential, and not DFT (98 atoms): 33 s on one shared H100.", "rev-vdW-DF2 relaxation of a slab, 4 runs (84 to 98 atoms): 71 to 419 s each on 16 vCPUs (AMD EPYC, Intel Xeon).", "rev-vdW-DF2 single point on a slab, with a search for lower electronic states, 2 runs (84 atoms): 34 to 579 s each on 16 vCPUs (AMD EPYC).", "r²SCAN+rVV10 single point on a slab, with a search for lower electronic states, 2 runs (84 to 98 atoms): 339 to 529 s each on 16 vCPUs (AMD EPYC, Intel Xeon).", "optB88-vdW single point on a slab, with a search for lower electronic states, 2 runs (84 to 98 atoms): 150 to 317 s each on 16 vCPUs (AMD EPYC, Intel Xeon).", "RPBE single point on a slab, with a search for lower electronic states, 2 runs (84 to 98 atoms): 67 to 297 s each on 16 vCPUs (AMD EPYC, Intel Xeon).", "a run of the DFT code that needed more memory (98 atoms): 2,261 s on 16 vCPUs (Intel Xeon).", "rev-vdW-DF2 single point on a slab, with a search for lower electronic states (98 atoms): 344 s on 32 vCPUs (AMD EPYC).", "rev-vdW-DF2 force constants of an adsorbate by finite differences in the DFT code, 3 runs (98 atoms): 788 to 1,749 s each on 16 vCPUs (AMD EPYC, Intel Xeon)."]}